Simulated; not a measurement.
{"formula": "SrCrP2O7", "space_group": "P2_1/c", "property": "Bader charges", "method": {"name": "r²SCAN+U (U = 1 eV on Cr), with Bader's analysis of the density", "program": "our DFT code", "known_error": "In our tests on over 100 crystals, our DFT code's and VASP's mean charges of an element differed by 0.01 e in the median, and by about 0.3 e at most, in perchlorates, where our DFT code's match a calculation with all the electrons."}, "notes": ["Sites are numbered by element in the order of the structure's list, and are given only where an element's atoms differ by 0.05 e or more.", "A Bader charge is not an oxidation state: in a salt it's usually smaller, and in an alloy it also counts how the atoms share the space.", "Our own script averages the atoms' charges, and gives any maximum of the density on a bond between two like atoms of a non-metal or metalloid to those atoms.", "The remaining notes are on the crystal's structure and ground state.", "In our tests on oxides, the gap in r²SCAN with a U missed measured ones by 0.5 eV on average, and was about as often too wide as too narrow.", "r²SCAN+U can choose the wrong magnetic order, or give one to a crystal that really has none."], "values": {"mean_charges_e": {"Sr": 1.72, "Cr": 1.53, "P": 3.88, "O": -1.57}, "charges_of_unlike_sites_e": {"O1": -1.58, "O2": -1.58, "O3": -1.56, "O4": -1.61, "O5": -1.56, "O6": -1.55, "O7": -1.56}, "mean_basin_volumes_Å3": {"Sr": 17.0, "Cr": 11.4, "P": 2.8, "O": 15.3}}, "structure": {"cell": {"a": 5.441, "b": 8.302, "c": 13.639, "beta": 113.18}, "sites": [["Sr", "4e", 0.0081, 0.1574, 0.2215], ["Cr", "4e", 0.3206, 0.6448, 0.6108], ["P", "4e", 0.3285, 0.1973, 0.0141], ["P", "4e", 0.4072, 0.0389, 0.6612], ["O", "4e", 0.1244, 0.1815, 0.9013], ["O", "4e", 0.1842, 0.0616, 0.6995], ["O", "4e", 0.2577, 0.099, 0.0948], ["O", "4e", 0.3149, 0.1165, 0.5448], ["O", "4e", 0.3337, 0.6237, 0.7663], ["O", "4e", 0.3822, 0.6645, 0.472], ["O", "4e", 0.4748, 0.6351, 0.1498]], "relaxed_in": "r²SCAN+U (U = 1 eV on Cr)", "starting_structure": "a measured one from the Crystallography Open Database"}, "ground_state": {"method": "r²SCAN+U", "program": "our DFT code", "energy_above_hull_meV_per_atom": 0, "magnetic_order": "antiferromagnetic"}, "run_times": {"this_property": ["Our DFT code, r²SCAN+U single point with Bader charges (88 atoms, 36 k-points, spin-polarised): 3.8 min on 16 vCPUs (AMD EPYC)."]}}